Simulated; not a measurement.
{"step": "Al(CH3CH(CH2)CH3)2(Me-amd)* → Al(CH3CH(CH2)CH3)2* + Me-amd*", "abbreviations": {"CH3CH(CH2)CH3": "isobutyl, C4H9", "Me-amd": "N,N'-dimethylacetamidinate, C4H9N2"}, "face": "RuAl(110)", "about": "Part of a network of reactions for the thermal atomic layer deposition of RuAl on itself. The slab was cut from the crystal at rev-vdW-DF2's lattice (a = 2.993 Å), and is 6.3 Å thick, with its lowest 50% of atoms held and Al and Ru outermost. In rev-vdW-DF2 its surface energy is 42% above that of the lowest face that was tried, (100), at chemical potentials midway between those of the film's equilibria with its two neighbouring solids. In rev-vdW-DF2's tests of this slab with Cl, CO and an adatom, a finer k-mesh than the energies' moved an energy of adsorption by up to 0.007 eV (0.4%), a wider cell (where the site was the same) by 0.01 eV (0.6%), and more held layers by 0.05 eV (2.7%), where the percentages are of those energies' mean size. The clean slab has no moment in rev-vdW-DF2, but r²SCAN+rVV10 has a magnetic state that is 1 meV an atom lower, which isn't used.", "method": "Plane-wave PAW DFT in our DFT code. rev-vdW-DF2 made the structures and vibrations, from starts that learned potentials proposed, and r²SCAN+rVV10, optB88-vdW and RPBE are single points on those structures. optB88-vdW is close kin to rev-vdW-DF2, so their agreement shows little, and RPBE has no dispersion, so it binds large fragments too weakly. A star marks what is adsorbed. Each fragment is alone in its cell on a clean face, where a film that grows is crowded and rough. Energies are electronic, with no zero-point energy unless they say so. The slab is Al56Ru56, with its lowest 56 atoms held, in a cell of 1.77 nm² by 25 Å, with a dipole correction. Its k-mesh is 2×2 shifted for structures and 3×3 shifted for energies, which are extrapolated from a Gaussian smearing of 0.2 eV. Each energy had a search for lower electronic states. rev-vdW-DF2's also tested for a magnet, and the other methods have spin only where it found one. Wavenumbers are with the slab held still, so by the reduced mass the stretch of a bond to one of its atoms is too low, by up to about half where that atom is much the lighter. Reactants and products are each at their lowest found, and apart, from runs that aren't among those timed here. Free molecules and solids were relaxed in rev-vdW-DF2 too, in cells and meshes of their own, and each method has one cutoff for them and the slab. Atoms count as bonded within 1.22 times the sum of their covalent radii plus 0.1 Å, and hollows of different stacking aren't told apart.", "search": "The learned potential PET-MAD began 32 scans, and refined the lowest, which it also tried at 24 other places. Another learned potential climbed from 32 copies of the lowest tops. DFT tried 3 of the lowest paths, and a lower one may exist. Moves between sites and conformers are taken to be faster than the step. One calculator jumped between all these structures, which is the likely cause of any warning on its trajectory's energy.", "known_errors": ["Against 15 barriers of small molecules on Ru, Rh, Ir and NiAl, derived from measurements (three are those of functionals that match molecular beams, one of them RPBE), the mean absolute error was 0.41 eV (46% of the mean size) in rev-vdW-DF2, 0.50 (55%) in r²SCAN+rVV10, 0.35 (39%) in optB88-vdW and 0.16 (18%) in RPBE. On average rev-vdW-DF2 put the 7 from the gas 0.56 eV (77%) too low, the 5 splittings on the surface 0.29 eV (31%) too low and the 3 recombinations 0.28 eV (22%) too high. In rev-vdW-DF2, 29 differences between them of over 0.2 eV (0.87 on average) were 58% off, and 86% had the right sign. So rev-vdW-DF2 missed our pass mark (0.2 eV and 25%, with differences under 50% off and 85% right in sign). RPBE met it. Trends between faces are barely tested. No measured case had a halogen, a precursor or a large ligand, or was on Mo or a silicide.", "In all 26 whole reactions that were checked against tabulated enthalpies (of metal halides, carbonyls and RuO₄), all four methods put the way from the gaseous precursor to the film too far uphill, by a mean 1.6 to 1.9 eV a molecule (47% to 57% of the mean size). Their spread doesn't show this error, and how it's shared among the steps is unknown.", "A random 162 steps were searched again on PET-MAD alone, about three times as hard and from another seed. In rev-vdW-DF2 its top was over 0.1 eV lower (about 14% of a typical barrier) in 24, and that much higher in 11. Only 10 of the lower ones were converged saddles that lead to the products, and those were at most 0.5 eV lower.", "As a test of the program alone, VASP made r²SCAN+rVV10 single points on the same structures for 1099 steps of smaller fragments without spin. Its barriers differed from our DFT code's by a mean 0.004 eV (0.6% of their mean size), and by at most 0.03."], "outcome": "The top is a saddle that was converged on DFT's forces, with a negative curvature along its mode. DFT relaxations from its two sides gave the structures before and after it. Those could stop at 0.05 eV/Å, so either may be a shelf and no true minimum.", "top_above_the_reactants_eV": {"r²SCAN+rVV10": 0.63, "RPBE": 0.2}, "top_above_the_free_molecule_eV": {"rev-vdW-DF2": -2.15, "r²SCAN+rVV10": -2.48, "optB88-vdW": -2.09, "RPBE": 0.54, "range": "3.02 eV, 166% of their mean size (0.39 eV without RPBE)", "signs": "differ, but only by RPBE's"}, "reaction_energy_eV": {"rev-vdW-DF2": -0.05, "r²SCAN+rVV10": 0.1, "optB88-vdW": 0.01, "RPBE": -0.63, "range": "0.73 eV, 370% of their mean size (0.15 eV without RPBE)", "signs": "differ"}, "rates": {"about": "By transition-state theory, at kT/h over the highest in free energy of the top and the two sides, with no tunnelling, diffusion or count of equivalent paths. Where two fragments meet, a constant is per site, and is to be multiplied by both coverages. The adsorbate's atoms vibrate harmonically on a rigid slab, with imaginary modes and those under 50 cm⁻¹ raised to that, which understates the entropy of what is loosely bound.", "°C": [200, 300, 400], "forward": {"rev-vdW-DF2_zero_point_change_to_the_top_eV": -0.02, "rev-vdW-DF2_prefactor_over_the_top_at_300_°C_per_s": "6.0e+13", "log10_rate_constant_per_s": {"rev-vdW-DF2": [8.8, 9.7, 10.4], "r²SCAN+rVV10": [7.2, 8.4, 9.3], "optB88-vdW": [8.7, 9.6, 10.3], "RPBE": [11.8, 12.2, 12.5], "range": [4.6, 3.8, 3.2], "range_without_RPBE": [1.6, 1.3, 1.1]}}, "backward": {"rev-vdW-DF2_zero_point_change_to_the_top_eV": -0.05, "rev-vdW-DF2_prefactor_over_the_top_at_300_°C_per_s": "9.6e+11", "log10_rate_constant_per_s": {"rev-vdW-DF2": [6.8, 7.7, 8.3], "r²SCAN+rVV10": [6.8, 7.7, 8.4], "optB88-vdW": [7.3, 8.2, 8.7], "RPBE": [3.6, 5.0, 6.1], "range": [3.7, 3.2, 2.6], "range_without_RPBE": [0.5, 0.5, 0.4]}}, "from_the_gas": {"about": "Of an ideal gas that is trapped at every collision, and then either leaves or takes this step, on 15 sites a nm².", "collisions_per_site_and_s_at_10_Pa": [5400.0, 4900.0, 4500.0], "log10_chance_per_collision": {"rev-vdW-DF2": [0.0, 0.0, 0.0], "r²SCAN+rVV10": [0.0, 0.0, 0.0], "optB88-vdW": [0.0, 0.0, 0.0], "RPBE": [-13.3, -12.3, -11.6], "range": [13.3, 12.3, 11.6], "range_without_RPBE": [0.0, 0.0, 0.0]}}}, "in_rev-vdW-DF2": {"apart": {"Al(CH3CH(CH2)CH3)2(Me-amd)*": "Al to 1 Al and 2 Ru; C to 1 Ru; H to 1 Ru; N to 1 Al; N to 1 Ru", "Al(CH3CH(CH2)CH3)2*": "Al to 2 Al and 2 Ru; C to 1 Ru", "Me-amd*": "N to 1 Ru (×2)"}, "along_the_path": {"before": {"eV_against_the_top_on_the_structures_mesh": -0.28, "parting_Al1–N32_Å": 2.0, "bonded": "Al to 1 Al and 2 Ru; H to 1 Ru (×2); N to 1 Ru (×2)"}, "top": {"eV_against_the_top_on_the_structures_mesh": 0.0, "parting_Al1–N32_Å": 2.58, "bonded": "Al to 1 Al and 2 Ru; H to 1 Ru; N to 1 Al and 1 Ru; N to 1 Ru"}, "after": {"eV_against_the_top_on_the_structures_mesh": -0.22, "parting_Al1–N32_Å": 3.28, "bonded": "Al to 1 Al and 2 Ru; N to 1 Al; N to 1 Ru"}}, "at_the_top": {"bonds_to_the_slab_Å": {"Al1–Ru(s)": [2.51, 2.69], "Al1–Al(s)": [2.75], "H3–Ru(s)": [1.97], "N32–Ru(s)": [2.29], "N32–Al(s)": [2.45], "N38–Ru(s)": [2.11]}, "own_bonds_Å": {"Al1–C2": 2.02, "C2–H3": 1.16, "C2–C5": 1.54, "C5–C7": 1.53, "C5–C11": 1.53, "Al1–C15": 2.02, "C15–C18": 1.53, "C18–H19": 1.15, "C18–C20": 1.53, "C18–C24": 1.53, "C28–N32": 1.47, "N32–C33": 1.38, "C33–C34": 1.51, "C33–N38": 1.32, "N38–C39": 1.47}, "bader_charge_e": -0.05, "bader_charges_e": {"Al1": 2.0, "C2": -0.7, "C5": 0.09, "C7": 0.01, "C11": 0.03, "C15": -0.63, "C18": 0.07, "C20": 0.01, "C24": 0.03, "C28": 0.28, "N32": -1.22, "C33": 0.97, "C34": 0.01, "N38": -1.1, "C39": 0.31}, "work_function_eV": {"clean": 4.91, "with_it": 3.97}, "d_band_centre_of_the_bonded_atoms_when_clean_eV": -0.83, "largest_move_of_a_slab_atom_Å": 0.21, "wavenumbers_cm-1": "160i 36 50 60 66 79 87 87 104 106 111 121 124 143 150 168 174 193 212 217 224 230 234 239 255 260 281 309 324 347 378 381 391 424 426 454 518 547 551 568 609 610 655 785 800 816 877 898 924 928 937 940 943 976 996 1006 1009 1038 1055 1066 1069 1081 1098 1110 1117 1138 1139 1160 1162 1207 1212 1246 1279 1299 1311 1338 1344 1349 1356 1359 1365 1370 1374 1378 1388 1410 1413 1417 1424 1426 1428 1432 1438 1441 1442 1445 1447 1458 1494 2329 2399 2549 2862 2877 2879 2884 2898 2912 2916 2927 2937 2943 2950 2960 2968 2972 2983 2985 2989 2990 2992 2994 2998 3019 3031 3055", "structure_Å": "Al1 0.00 0.00 2.13; C2 -1.16 -1.54 2.73; H3 -1.83 -2.02 1.92; H4 -1.94 -0.96 3.27; C5 -0.72 -2.73 3.60; H6 0.06 -3.29 3.05; C7 -1.88 -3.70 3.84; H8 -1.56 -4.59 4.41; H9 -2.31 -4.06 2.89; H10 -2.69 -3.20 4.40; C11 -0.15 -2.25 4.93; H12 0.70 -1.57 4.79; H13 0.19 -3.10 5.55; H14 -0.92 -1.71 5.50; C15 0.00 1.61 3.34; H16 -0.14 1.26 4.38; H17 1.02 2.03 3.28; C18 -1.00 2.75 3.08; H19 -0.93 3.03 1.97; C20 -2.44 2.33 3.34; H21 -2.56 1.97 4.38; H22 -2.75 1.51 2.66; H23 -3.14 3.16 3.18; C24 -0.64 4.02 3.85; H25 -0.68 3.83 4.94; H26 0.38 4.36 3.60; H27 -1.34 4.84 3.62; C28 2.62 -1.61 2.62; H29 1.63 -2.08 2.71; H30 3.22 -2.28 1.94; H31 3.13 -1.66 3.59; N32 2.56 -0.25 2.05; C33 3.20 0.73 2.78; C34 3.26 0.61 4.29; H35 4.24 0.25 4.63; H36 2.49 -0.06 4.67; H37 3.09 1.59 4.75; N38 3.73 1.77 2.17; C39 4.36 2.80 3.01; H40 4.98 3.44 2.37; H41 3.60 3.44 3.49; H42 5.00 2.36 3.79; Al(s) -1.05 1.15 -0.13; Ru(s) 1.46 0.31 0.12; Ru(s) -1.15 -1.43 0.16; Al(s) 3.86 -0.58 0.00; Ru(s) 3.77 2.03 0.08"}}, "notes": ["Whatever has over nine atoms other than H is in a wider cell than the rest. Each energy is taken against its own cell's clean slab.", "In RPBE the reactant lies above the free molecule at this structure, so that method's rates here mean little.", "No barrier was sought between the gas and its adsorbed state."], "run_times": ["a search for a fragment's poses with the learned potential PET-MAD (154 atoms): 1,472 s on 16 vCPUs (Intel Xeon).", "a search for a step's saddles with the learned potential PET-MAD (154 atoms): 2,234 s on 16 vCPUs (Intel Xeon).", "rev-vdW-DF2 search for a saddle and its ends in our DFT code, with the learned potential PET-MAD choosing the steps, 2 runs (154 atoms): 993 to 1,026 s each on 16 vCPUs (AMD EPYC, Intel Xeon).", "rev-vdW-DF2 relaxation of a slab in our DFT code (112 atoms): 59 s on 16 vCPUs (Intel Xeon).", "rev-vdW-DF2 single point on a slab in our DFT code, with a search for lower electronic states, 3 runs (112 to 154 atoms): 43 to 1,091 s each on 16 vCPUs (AMD EPYC, Intel Xeon).", "r²SCAN+rVV10 single point on a slab in our DFT code, with a search for lower electronic states, 2 runs (112 to 154 atoms): 177 to 348 s each on 16 vCPUs (AMD EPYC).", "optB88-vdW single point on a slab in our DFT code, with a search for lower electronic states, 2 runs (112 to 154 atoms): 93 to 302 s each on 16 vCPUs (AMD EPYC, Intel Xeon).", "RPBE single point on a slab in our DFT code, with a search for lower electronic states, 2 runs (112 to 154 atoms): 69 to 92 s each on 16 vCPUs (AMD EPYC).", "searches for saddles and their ends with a learned potential, and not DFT (154 atoms): 27 s on one shared H100.", "rev-vdW-DF2 force constants of an adsorbate by finite differences in our DFT code, 7 runs (154 atoms): 820 to 2,353 s each on 16 vCPUs (AMD EPYC, Intel Xeon)."]}